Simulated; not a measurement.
{"formula": "CrSbO4", "space_group": "I-4m2", "property": "Bader charges", "method": {"name": "r²SCAN+U (U = 1 eV on Cr), with Bader's analysis of the density", "program": "our DFT code", "known_error": "In our tests on over 100 crystals, our DFT code's and VASP's mean charges of an element differed by 0.01 e in the median, and by about 0.3 e at most, in perchlorates, where our DFT code's match a calculation with all the electrons."}, "notes": ["Sites are numbered by element in the order of the structure's list, and are given only where an element's atoms differ by 0.05 e or more.", "A Bader charge is not an oxidation state: in a salt it's usually smaller, and in an alloy it also counts how the atoms share the space.", "Our own script averages the atoms' charges, and gives any maximum of the density on a bond between two like atoms of a non-metal or metalloid to those atoms.", "The values leave out spin–orbit coupling.", "The remaining notes are on the crystal's structure and ground state.", "In our tests on oxides, the gap in r²SCAN with a U missed measured ones by 0.5 eV on average, and was about as often too wide as too narrow.", "r²SCAN+U can choose the wrong magnetic order, or give one to a crystal that really has none."], "values": {"mean_charges_e": {"Cr": 1.91, "Sb": 3.11, "O": -1.26}, "charges_of_unlike_sites_e": {"O1": -1.29, "O2": -1.22}, "mean_basin_volumes_Å3": {"Cr": 7.9, "Sb": 9.1, "O": 13.9}}, "structure": {"cell": {"a": 3.913, "c": 9.465}, "sites": [["Cr", "2a", 0, 0, 0], ["Sb", "2c", 0, 0.5, 0.25], ["O", "4e", 0, 0, 0.2099], ["O", "4f", 0, 0.5, 0.0434]], "relaxed_in": "r²SCAN+U (U = 1 eV on Cr)", "starting_structure": "a calculated one from the Materials Project"}, "ground_state": {"method": "r²SCAN+U", "program": "our DFT code", "energy_above_hull_meV_per_atom": 104, "magnetic_order": "antiferromagnetic"}, "notes_on_the_results": {"notes": ["The remaining notes are on the crystal's structure and ground state.", "The crystal lies 104 meV per atom above another structure of this formula, one built by analogy with a form of VSbO₄, in space group I4_1md."]}, "run_times": {"this_property": ["Our DFT code, r²SCAN+U single point with Bader charges (12 atoms, 256 k-points, spin-polarised): 30 s on 4 vCPUs (AMD EPYC)."]}}